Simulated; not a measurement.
{"formula": "LaAu2Ge2", "space_group": "P4/nmm", "property": "relaxed structure and formation energy", "method": {"name": "r²SCAN", "program": "our DFT code", "known_error": "On alloys and other crystals with few anions or none in our tests, it missed measured formation enthalpies by 0.05 eV per atom and volumes by 1.5% on average. Its competing phases and elements may have used any of our builds. Put on one zero, their energies agreed within 0.13 meV per atom in nine of ten, but about one magnetic run in fifty ended in another state."}, "notes": ["A learned potential took the relaxation's first steps, and DFT finished it. No distortion of lower symmetry was looked for, except any that an order of spins or orbitals brings, so the crystal may be unstable against one.", "The values with spin–orbit coupling rest on a further run, with no atom moved. All the others leave it out. In our tests on six compounds, our DFT code and VASP differed by 0.01 eV per atom on average in the coupling's effect on the formation energy.", "The hull is built from a list of measured and predicted phases of these elements, in the same method. Most of those were relaxed by a learned potential and then loosely by DFT, which in a few left the potential's cell as it was.", "In our tests the cohesive energies of 22 transition metals missed by 0.4 eV per atom on average, and a compound carries its elements' errors in proportion.", "The states at the Fermi level are averaged over about 0.1 eV.", "A label such as Au1 counts that element's sites, in the structure's order.", "The formation energy is relative to double hcp La, fcc Au and diamond Ge."], "values": {"formation_energy_eV_per_atom": -0.647, "energy_above_hull_meV_per_atom": 0, "cohesive_energy_eV_per_atom": 4.35, "band_gap_eV": 0.0, "states_at_fermi_level_per_eV_per_atom": 0.3, "unenhanced_sommerfeld_coefficient_mJ_per_K2_per_mol_of_atoms": 0.71, "density_g_per_cm3": 10.68, "volume_Å3_per_atom": 21.08, "magnetic_order": "none", "formation_energy_with_spin_orbit_eV_per_atom": -0.669, "band_gap_with_spin_orbit_eV": 0.0, "states_at_fermi_level_with_spin_orbit_per_eV_per_atom": 0.31, "dimensions_of_bonding": 3, "is_polar": false, "nearest_neighbours_Å": {"Au–Ge": 2.51, "La–Ge": 3.42}, "neighbours": {"La": "8 Ge (4 at 3.42 and 4 at 3.44 Å) and 8 Au (4 at 3.43 and 4 at 3.44 Å) [1 more Ge at 3.95 Å]", "Au1": "4 Ge at 2.64 Å, 4 Au at 3.19 Å and 4 La at 3.43 Å", "Au2": "5 Ge (1 at 2.51 and 4 at 2.60 Å) and 4 La at 3.44 Å", "Ge1": "4 Au at 2.60 Å, 4 Ge at 3.19 Å and 4 La at 3.44 Å", "Ge2": "5 Au (1 at 2.51 and 4 at 2.64 Å) and 4 La at 3.42 Å [1 more La at 3.95 Å]"}, "lowest_mixture_of_other_formulas": [{"formula": "La2Au5Ge3", "space_group": "Ibam", "share_of_atoms": 0.571, "formation_energy_eV_per_atom": -0.643, "structure_is_from": "Alexandria"}, {"formula": "La3Au4Ge4", "space_group": "C2/m", "share_of_atoms": 0.314, "formation_energy_eV_per_atom": -0.829, "structure_is_from": "Alexandria"}, {"formula": "Ge", "share_of_atoms": 0.114}], "energy_above_that_mixture_meV_per_atom": -19}, "structure": {"origin_choice": 2, "cell": {"a": 4.513, "c": 10.352}, "sites": [["La", "2c", 0.25, 0.25, 0.2497], ["Au", "2a", 0.75, 0.25, 0], ["Au", "2c", 0.25, 0.25, 0.6256], ["Ge", "2b", 0.75, 0.25, 0.5], ["Ge", "2c", 0.25, 0.25, 0.8679]], "relaxed_in": "r²SCAN", "before_relaxation": {"source": "a calculated one from the Open Quantum Materials Database", "space_group": "P4/nmm", "origin_choice": 2, "cell": {"a": 4.539, "c": 10.452}, "sites": [["La", "2c", 0.25, 0.25, 0.2478], ["Au", "2a", 0.75, 0.25, 0], ["Au", "2c", 0.25, 0.25, 0.6269], ["Ge", "2b", 0.75, 0.25, 0.5], ["Ge", "2c", 0.25, 0.25, 0.8681]]}}, "notes_on_the_results": {"notes": ["Another structure of this formula, one built by analogy with a form of NdAu₂Ge₂, in space group I4/mmm, lies 4 meV per atom above the crystal, which counts as a tie, and has nearly the same volume.", "No lower state came from starting with parallel or opposed spins."]}, "run_times": {"relaxation_and_ground_state": ["The learned potential PET-MAD, first guess at the structure, which DFT may not use (10 atoms): 12 s on 4 vCPUs (AMD EPYC).", "Our DFT code, r²SCAN single point, 9 runs: from 10 s (10 atoms, 144 k-points, light settings) to 39 s (20 atoms, 72 k-points, spin-polarised, light settings) on 4 vCPUs (AMD EPYC), summing to 3.0 min.", "Our DFT code, r²SCAN single point, 2 runs (20 atoms, 72 k-points, spin-polarised, light settings): 14 to 16 s each on 16 vCPUs (AMD EPYC).", "Our DFT code, r²SCAN relaxation (10 atoms, 192 k-points, 4 steps): 8 s on 16 vCPUs (AMD EPYC).", "Our DFT code, r²SCAN single point with band energies (10 atoms, 216 k-points, bands at 121 k-points): 11 s on 16 vCPUs (AMD EPYC).", "Our DFT code, r²SCAN single point with density of states (10 atoms, 147 k-points, 1,176-point k-mesh for the density of states): 9 s on 16 vCPUs (AMD EPYC).", "Our DFT code, r²SCAN+SOC single point with density of states (10 atoms, 147 k-points, 1,176-point k-mesh for the density of states): 36 s on 16 vCPUs (AMD EPYC).", "Together these used 38 vCPU-minutes."]}}